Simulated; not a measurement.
{"formula": "HgCdTe2", "space_group": "R3m", "property": "band gap under pressure", "method": {"name": "r²SCAN+rVV10, from cells of slightly less and more volume with the shape and atoms relaxed, at 0 K", "program": "dft", "known_error": "In our tests of r²SCAN on nine mostly stiff crystals without moments, the gap's dE/d ln V was on average 1.0 eV from the measured one and its dE/dP 7 meV per GPa, though a soft crystal's error per GPa can be many times that."}, "notes": ["The remaining notes are on the crystal's structure and ground state.", "With spin–orbit coupling a gap in r²SCAN+rVV10 is usually too narrow, so it needn't be nearer the real one than the gap without."], "caution": "Some of these results are doubtful; see the notes after them.", "structure": {"cell": {"a": 4.615, "c": 22.559}, "sites": [["Hg", "3a", 0, 0, 0], ["Cd", "3a", 0, 0, 0.4996], ["Te", "3a", 0, 0, 0.1254], ["Te", "3a", 0, 0, 0.6249]], "relaxed_in": "r²SCAN+rVV10", "starting_structure": "a calculated one from the Materials Project"}, "values": {"gap_slope_with_pressure_meV_per_GPa": 57.9, "gap_slope_with_log_volume_eV": -2.49, "least_direct_gap_slope_with_log_volume_eV": -2.49, "hydrostatic_bulk_modulus_GPa": 43.0}, "ground_state": {"method": "r²SCAN+rVV10", "program": "dft", "energy_above_hull_meV_per_atom": 4, "band_gap_eV": 0.17, "band_gap_with_spin_orbit_eV": 0.0, "magnetic_order": "none"}, "notes_on_the_results": {"notes": ["With 1% less and more volume (steps of 0.01 in ln V), and the shape and atoms relaxed, the pressure changes by +0.44 and −0.42 GPa, which is a bulk modulus of 43.0 GPa. Each 1% of volume changes a by 0.33% and c by 0.34%.", "The r²SCAN+rVV10 gap changes by +25 meV when squeezed and by −25 meV when stretched, so dE/d ln V is −2.49 eV and dE/dP is 57.9 meV per GPa.", "The gap stays direct, so the least direct gap has nearly the same slope.", "Spin–orbit coupling closes the gap in r²SCAN+rVV10, so these values, which leave it out, may be far off.", "The remaining notes are on the crystal's structure and ground state.", "In r²SCAN+rVV10, a gap as narrow as this crystal's is often half the real one, or less."]}, "run_times": {"this_property": ["r²SCAN+rVV10 relaxation in a fixed cell, 5 runs (4 atoms, 256 k-points): from 14 s (1 step) to 36 s (5 steps) on 4 vCPUs, summing to 2.2 min.", "r²SCAN+rVV10 single point with band energies, 3 runs (4 atoms, 196 k-points, bands at 98 k-points): 12 to 30 s each on 4 vCPUs (AMD EPYC), summing to 54 s.", "Together these used 12 vCPU-minutes."]}}